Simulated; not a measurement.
{"title": "HBr turning PH₂ into PH₃, on bare InP(110) (after 2 HBr)", "sort": "an anion's removal by an acid", "process": "chemical etching, by neutral molecules or atoms in a vacuum, with no ions, light or solvent", "equation": "*In + *PH₂ + HBr(g) → *In–Br + PH₃(g)", "notation": "A star marks an atom that is bound to the rest of the solid, a dot a dangling bond, and (g) one molecule or atom in the gas. A cation is written with every halogen that touches it, shared ones included, and without its other anions, so that isn't its valence.", "surface": "bare InP(110). The surface had already been through *In + *P + HBr(g) → *In–Br + *P–H. Then came *In + *PH + HBr(g) → *In–Br + *PH–H. Each earlier step gave the lowest such product that a search found, whatever its barrier.", "molecules": ["HBr, hydrogen bromide"], "series": [{"series": "A molecule parts over two of the surface's atoms (the etchant: HBr; the proton's relay: none; the earlier steps: 2 × HBr on one anion; the atoms to which its halves are drawn: a cation and PH₂)", "what_changes": "the surface and its site", "here": "bare InP(110); In and PH₂"}, {"series": "A molecule parts over two of the surface's atoms (the etchant: HX; the proton's relay: none; the surface: bare InP(110); the earlier steps: 2 × HX on one P; the atoms to which its halves are drawn: In and PH₂)", "what_changes": "the halogen X", "here": "Br"}], "method": {"slab": "The slab was cut from the bulk crystal, with 5 atomic layers and a bare, relaxed back. The lowest 2 are held. For this record DFT relaxed all but the 24 held atoms of the slab's 64 (In₃₀P₃₀H₂Br₂), in a periodic cell of 12.49 by 11.77 Å at 90° (1.47 nm²) that is 25 Å high.", "dft": "Plane-wave PAW DFT, with a cutoff of 510 eV (around which the plane waves fade out), a 2×2 mesh of k-points shifted from Γ by 0.5 and 0.5 of a step, Gaussian smearing of 0.01 eV and a dipole correction. Each gas is one molecule in a box, at the same cutoff. Structures were converged on r²SCAN+rVV10's own forces, to 0.03 eV/Å unless a doubt says otherwise, by our optimiser, in which a learned potential only chooses the next point. Each energy is then a single point with a search for lower electronic states, magnetic ones included. The values in HSE06-D3(BJ), rev-vdW-DF2, RPBE and ωB97M-V are such single points on r²SCAN+rVV10's structures, and not those methods' own minima or saddles. RPBE has no dispersion term, so can put a state that dispersion binds, as it does a large adsorbed molecule, far too high.", "search": "Paths were searched with the potential PET-MAD (PET-MAD-S 1.6, learned from r²SCAN without spin), with D3(BJ) added. From 2 choices of reacting atoms it relaxed 114 poses with the bonds half made, tried to climb from 8 of them to saddles, and drove the bonds from 10 other starts, and found 6 paths, repeats included. 4 of the lowest paths were then tried in DFT. The record gives one that runs downhill from the gas if there is one, and otherwise the lowest, preferring those without side reactions. Each saddle has a negative curvature in DFT, and was followed down on both sides. A lower path, or another reaction altogether, may exist. Any barrier between the gas and the path's start wasn't searched for in DFT. Beside those counts, a second search from 25 new starts, with another learned potential, offered DFT two further paths. The lowest product was also sought by a second search, from new starts. DFT also relaxed an adsorbed form that an earlier search had met on this surface, for this step or another. That gave the adsorbed complex. DFT also relaxed another form of the surface before the step, which was built from another halogen's case.", "zero_point_terms": "They are harmonic, from the vibrations of 13 atoms at and around the reacting bonds, with all the others held.", "warnings": "The optimiser's points go through the program's interface for dynamics, which can warn of a trajectory's energy whenever the search jumps to an unrelated structure. A real change of electronic state at a given structure shows against its single point, and is then listed as a doubt."}, "known_errors": ["This sort of step hasn't been checked against measurements. Where 17 saddles from the same search were set against experiments, mostly for small molecules on silicon and metals, r²SCAN+rVV10's energy from the gas was off by 0.38 eV on average (70% of their mean size), and too low in 16.", "In a random 44 steps with a whole barrier, a harder search from another seed moved that by a mean 0.04 eV (3%), and lowered no highest saddle by over 0.05 eV, but in two it found only a barrier 0.3 or 0.5 eV (5 or 48%) higher. Of eight with a partial or stray path, it lowered one by 1.05 eV (75% of those barriers' mean). Of 11 with no barrier, it gave a saddle in one. ", "Energies are electronic ones, extrapolated to no smearing, with no zero-point, thermal or entropy terms and no spin–orbit coupling. They hold for this slab and coverage, and the slab's size wasn't varied for this case.", "A surface that earlier steps prepared may not be in its lowest form. "], "doubts": ["Some of these results are doubtful; see the notes after them."], "reacting_bonds": {"mechanism_searched": "The molecule's Br goes to In. Its H goes to PH₂, which leaves as PH₃.", "site_and_mechanism": "over two bonded atoms", "bonds_to_form": ["In49–Br65", "P55–H66"], "bonds_to_break": ["Br65–H66"], "bonds_free_to_break_or_stay": ["P55–In49", "P55–In51"]}, "outcome": "One saddle was found on the path. The step's largest rise is from the path's end to the products apart. In the adsorbed complex H66 is shared between the acid's own Br65 and the surface's Br61, at 1.69 and 1.70 Å, and Br65 is also bonded to In51. That counts as adsorption, by a strong hydrogen bond.", "values": [{"quantity": "barrier"}, {"quantity": "saddle's energy from the gas"}, {"quantity": "reverse barrier"}, {"quantity": "largest rise", "definition": "Each method's own largest rise from one state to a later one, between the reactants and the products, among the states that it calculated. In r²SCAN+rVV10 it's from the path's end to the products apart. In r²SCAN+rVV10 its surface after the step lies 0.32 eV above the lowest product found, so a better way to the gas may need up to that much less.", "eV": {"r²SCAN+rVV10": 1.21, "HSE06-D3(BJ)": 1.34, "rev-vdW-DF2": 1.02, "RPBE": 0.49, "ωB97M-V": 1.22}, "agreement": "The slab's 4 methods with dispersion span 0.32 eV, or 26% of r²SCAN+rVV10's value.", "zero_point_term_to_add_eV": {"r²SCAN+rVV10": -0.08}}, {"quantity": "adsorption energy", "definition": "The energy of the adsorbed complex less that of the reactants apart. It's negative where the gas binds, before it reacts. Only places near the reacting sites were searched.", "eV": {"r²SCAN+rVV10": -0.76, "HSE06-D3(BJ)": -0.79, "rev-vdW-DF2": -0.64, "RPBE": -0.13, "ωB97M-V": -0.58}, "agreement": "The slab's 4 methods with dispersion agree on the sign, and span 0.21 eV, or 28% of r²SCAN+rVV10's value. RPBE, without dispersion, has the same sign as r²SCAN+rVV10.", "zero_point_term_to_add_eV": {"r²SCAN+rVV10": 0.01}}, {"quantity": "reaction energy"}, {"quantity": "reaction energy to the lowest product found"}, {"quantity": "reaction energy before anything leaves"}, {"quantity": "desorption energy of what leaves", "definition": "The energy of the products apart less that of the path's end. It includes the surface's relaxation afterwards, and no barrier to it was searched for. In r²SCAN+rVV10 its surface after the step lies 0.32 eV above the lowest product found, so a better way to the gas may need up to that much less.", "eV": {"r²SCAN+rVV10": 1.21, "HSE06-D3(BJ)": 1.34, "rev-vdW-DF2": 1.02, "RPBE": 0.49, "ωB97M-V": 1.22}, "agreement": "The slab's 4 methods with dispersion agree on the sign, and span 0.32 eV, or 26% of r²SCAN+rVV10's value. RPBE, without dispersion, has the same sign as r²SCAN+rVV10.", "zero_point_term_to_add_eV": {"r²SCAN+rVV10": -0.08}}, {"quantity": "reaction energy, from a lower form of the surface"}], "notes": ["The search met a form of the surface 0.02 eV below the one that it began from, and energies count from the lower. A state that doesn't share that form may be too high by about as much."], "states": {"about": "All of these are r²SCAN+rVV10's, unless a key names another method. An atom's number is its place in the cell, and a bonded neighbour is any atom within about 1.3 times the sum of the covalent radii, which at a saddle can be a mere contact. Energies count from the surface before the step, with any arriving gas far away. An imaginary wavenumber is from DFT's curvature along a direction that the optimiser's model gave, so its size is a lower limit. Stiff vibrations are the harmonic ones above 1300 cm⁻¹, of the atoms around the reacting bonds alone. A slab's gap and edges are those of the whole thin slab at its k-points, surface states and underside included, so they aren't the material's own. Those points omit Γ, so they can overstate even the slab's gap, and serve only to compare states. Where a molecule has no bound empty level, its LUMO is a state of its box. The dipole is the whole cell's, and is positive where its positive end is on top.", "in_order": [{"state": "the surface before the step", "is": "a minimum", "lengths_Å": {"P55–In49": 2.7, "P55–In51": 2.7}, "stiff_vibrations_per_cm": [2418, 2440], "bonded_neighbours_Å": {"In49": "P59 2.51, P43 2.53, P55 2.70, Br63 2.99", "In51": "P57 2.51, P45 2.53, P55 2.70, Br63 2.99", "P55": "H62 1.41, H64 1.41, In51 2.70, In49 2.70"}, "bader_charges_e": {"In49": 0.98, "In51": 0.98, "P55": 0.74}, "gap_eV": {"r²SCAN+rVV10": 1.89, "HSE06-D3(BJ)": 2.3}, "band_edges_from_the_vacuum_eV": {"r²SCAN+rVV10": {"highest_filled": -5.77, "lowest_empty": -3.88}, "HSE06-D3(BJ)": {"highest_filled": -6.01, "lowest_empty": -3.71}}, "dipole_e_Å": -0.12}, {"state": "the arriving gas", "is": "a molecule of HBr", "lengths_Å": {"Br65–H66": 1.42}, "stiff_vibrations_per_cm": [2637], "bonded_neighbours_Å": {"Br65": "H66 1.42", "H66": "Br65 1.42"}, "bader_charges_e": {"Br65": -0.13, "H66": 0.13}, "homo_lumo_gap_eV": {"r²SCAN+rVV10": 6.8, "HSE06-D3(BJ)": 7.31}}, {"state": "the adsorbed complex", "is": "a minimum off the path, the lowest that was found with the gas whole or only sharing its H, which may lie at another site", "energy_eV": -0.76, "lengths_Å": {"Br65–H66": 1.69, "Br65–In51": 2.76, "H66–Br61": 1.7}, "stiff_vibrations_per_cm": [2416, 2440], "bonded_neighbours_Å": {"In51": "P57 2.54, P45 2.56, P55 2.70, Br65 2.76", "Br61": "H66 1.70, In53 2.71", "Br65": "H66 1.69, In51 2.76", "H66": "Br65 1.69, Br61 1.70"}, "bader_charges_e": {"In51": 1.06, "Br61": -0.44, "Br65": -0.44, "H66": 0.29, "sum over the atoms from the gas": -0.15}, "gap_eV": {"r²SCAN+rVV10": 1.9, "HSE06-D3(BJ)": 2.3}, "dipole_e_Å": -0.02, "other_bonds_since_the_reactants": "In51–Br65 and Br61–H66 formed"}, {"state": "the path's start", "is": "a minimum", "energy_eV": -0.31, "lengths_Å": {"In49–Br65": 3.26, "P55–H66": 2.94, "Br65–H66": 1.43, "P55–In49": 2.71, "P55–In51": 2.66}}, {"state": "the saddle", "is": "a saddle", "energy_eV": -0.2, "lengths_Å": {"In49–Br65": 3.05, "P55–H66": 2.46, "Br65–H66": 1.44, "P55–In49": 3.17, "P55–In51": 2.58}, "angles_deg": {"H66–Br65–In49": 79, "P55–In49–Br65": 73, "Br65–H66–P55": 142, "In49–P55–H66": 65, "In51–P55–H66": 170}, "imaginary_wavenumber_per_cm": 106, "stiff_vibrations_per_cm": [2376, 2389, 2404], "bonded_neighbours_Å": {"In49": "P59 2.50, P43 2.52, P55 3.17, Br63 2.93, Br65 3.05", "In51": "P57 2.49, P45 2.54, P55 2.58, Br63 3.11", "P55": "H62 1.42, H64 1.42, In51 2.58, In49 3.17", "Br65": "H66 1.44, In49 3.05", "H66": "Br65 1.44"}, "bader_charges_e": {"In49": 1.03, "In51": 0.96, "P55": 0.69, "Br65": -0.12, "H66": 0.14}, "gap_eV": {"r²SCAN+rVV10": 1.82, "HSE06-D3(BJ)": 2.25}, "dipole_e_Å": -0.07}, {"state": "the path's end", "is": "a minimum", "energy_eV": -1.84, "lengths_Å": {"In49–Br65": 2.52, "P55–H66": 1.41, "Br65–H66": 2.76, "P55–In49": 5.28, "P55–In51": 2.66}, "stiff_vibrations_per_cm": [2417, 2445, 2487], "bonded_neighbours_Å": {"In49": "P59 2.47, P43 2.53, Br65 2.52, Br63 2.98", "In51": "P57 2.45, P45 2.50, P55 2.66, Br63 2.87", "P55": "H64 1.41, H62 1.41, H66 1.41, In51 2.66", "Br65": "In49 2.52", "H66": "P55 1.41"}, "bader_charges_e": {"In49": 1.08, "In51": 0.98, "P55": 1.61, "Br65": -0.56, "H66": -0.46}, "gap_eV": {"r²SCAN+rVV10": 1.91, "HSE06-D3(BJ)": 2.32}, "dipole_e_Å": -0.13}, {"state": "the surface after the step", "is": "a minimum", "lengths_Å": {"In49–Br65": 2.49}, "bonded_neighbours_Å": {"In49": "P59 2.47, P43 2.54, Br65 2.49, Br63 3.03", "In51": "P57 2.41, P45 2.46, Br63 2.83", "Br65": "In49 2.49"}, "bader_charges_e": {"In49": 1.08, "In51": 0.93, "Br65": -0.54}, "gap_eV": {"r²SCAN+rVV10": 1.85, "HSE06-D3(BJ)": 2.26}, "band_edges_from_the_vacuum_eV": {"r²SCAN+rVV10": {"highest_filled": -6.29, "lowest_empty": -4.45}, "HSE06-D3(BJ)": {"highest_filled": -6.55, "lowest_empty": -4.29}}, "dipole_e_Å": -0.58}, {"state": "the leaving gas", "is": "a molecule of PH₃", "lengths_Å": {"P55–H66": 1.42}, "stiff_vibrations_per_cm": [2397, 2403, 2404], "bonded_neighbours_Å": {"P55": "H66 1.42, H62 1.42, H64 1.42", "H66": "P55 1.42"}, "bader_charges_e": {"P55": 1.52, "H66": -0.51}, "homo_lumo_gap_eV": {"r²SCAN+rVV10": 6.77, "HSE06-D3(BJ)": 6.92}}]}, "structures": {"about": "Positions in Å of the reacting groups and the atoms that hold them, with the vacuum along +z. The minima and saddles are r²SCAN+rVV10's. The slab is periodic in its plane, so two bonded atoms may be printed a cell apart.", "the path's start": "P43 4.17 -1.50 12.52; P45 8.31 -1.49 12.47; In49 4.05 -0.06 14.61; In51 8.49 0.06 14.47; P55 6.37 -0.67 15.88; P57 10.37 1.67 14.86; P59 2.17 1.60 14.90; H62 6.43 -1.91 16.55; Br63 6.29 2.11 14.50; H64 6.37 0.19 17.01; Br65 3.02 -1.59 17.30; H66 4.37 -1.78 17.73", "the saddle": "P43 4.18 -1.51 12.52; P45 8.34 -1.49 12.47; In49 3.94 0.02 14.51; In51 8.57 -0.01 14.53; P55 6.61 -0.80 16.01; P57 10.36 1.69 14.84; P59 2.11 1.68 14.88; H62 7.04 -1.92 16.76; Br63 6.16 1.94 14.47; H64 6.74 0.15 17.06; Br65 3.11 -1.55 16.99; H66 4.55 -1.66 17.05", "the path's end": "P43 4.15 -1.48 12.49; P45 8.34 -1.51 12.46; In49 3.72 -0.05 14.53; In51 8.77 0.06 14.36; P55 8.41 -1.38 16.56; P57 10.42 1.82 14.79; P59 2.05 1.73 14.85; H62 9.08 -2.62 16.53; Br63 6.28 1.47 14.49; H64 8.91 -0.78 17.73; Br65 4.37 -1.32 16.60; H66 7.09 -1.71 16.92"}, "notes_on_the_results": {"doubts": ["The path's start lies 0.45 eV above the adsorbed complex. No path up to it was converged, so a higher saddle may lie there.", "Another proposed path, which might be lower, came to nothing in DFT. It reacted in another way first."]}, "run_times": ["search for the lowest product with the learned potential PET-MAD and D3(BJ), 3 runs (62 to 66 atoms): 93 to 244 s each on 16 vCPUs (AMD EPYC, Intel Xeon).", "r²SCAN+rVV10 relaxation, with the learned potential PET-MAD choosing the steps, 22 runs (60 to 66 atoms): 28 to 218 s each on 16 vCPUs (AMD EPYC, AMD EPYC 9755, Intel Xeon).", "r²SCAN+rVV10 single point, with a search for lower electronic states, 25 runs (60 to 66 atoms): 65 to 236 s each on 16 vCPUs (AMD EPYC, AMD EPYC 9755, Intel Xeon, Intel Xeon 6975P-C).", "r²SCAN+rVV10 relaxation of a molecule in the DFT code, with the learned potential PET-MAD choosing the steps, 3 runs (2 to 4 atoms): 11 to 35 s each on 8 vCPUs (AMD EPYC, Intel Xeon).", "r²SCAN+rVV10 single point of a molecule in the DFT code, with a search for lower electronic states, 3 runs (2 to 4 atoms): 13 to 46 s each on 8 vCPUs (AMD EPYC, Intel Xeon).", "relaxations with the learned potential PET-MAD and D3(BJ), 2 runs (62 to 64 atoms): 60 to 62 s each on 8 vCPUs (Intel Xeon).", "search for the step's paths with the learned potential PET-MAD and D3(BJ) (66 atoms): 1,596 s on 16 vCPUs (AMD EPYC).", "starts for a second search with the learned potential PET-MAD and D3(BJ) (66 atoms): 187 s on 8 vCPUs (Intel Xeon).", "searches for saddles and their ends with a learned potential, and not DFT (66 atoms): 102 s on one shared H100.", "single points on a second search's paths with the learned potential PET-MAD and D3(BJ) (66 atoms): 64 s on 4 vCPUs (Intel Xeon).", "r²SCAN+rVV10 search for saddles and their ends in the DFT code, with the learned potential PET-MAD choosing the steps (66 atoms): 2,529 s on 16 vCPUs (Intel Xeon).", "first guesses at the step's saddles with the learned potential PET-MAD and D3(BJ) (66 atoms): 157 s on 16 vCPUs (AMD EPYC).", "relaxations with a learned potential, and not DFT (62 atoms): 20 s on one shared H100.", "checks of the proposed structures with the learned potential PET-MAD and D3(BJ) (66 atoms): 24 s on 8 vCPUs (Intel Xeon).", "rev-vdW-DF2 single point, with a search for lower electronic states, 3 runs (62 to 64 atoms): 99 to 119 s each on 16 vCPUs (AMD EPYC 9755, Intel Xeon).", "RPBE single point, with a search for lower electronic states, 3 runs (62 to 64 atoms): 91 to 100 s each on 16 vCPUs (AMD EPYC 9755, Intel Xeon).", "HSE06-D3(BJ) single point, with a search for lower electronic states, 3 runs (62 to 64 atoms): 17 to 22 s each on one H100.", "ωB97M-V single point, with a search for lower electronic states (62 atoms): 2,578 s on 16 vCPUs (Intel Xeon).", "rev-vdW-DF2 single point of a molecule in the DFT code, with a search for lower electronic states, 2 runs (2 to 4 atoms): 11 to 12 s each on 8 vCPUs (AMD EPYC).", "RPBE single point of a molecule in the DFT code, with a search for lower electronic states, 2 runs (2 to 4 atoms): 6 to 9 s each on 8 vCPUs (AMD EPYC).", "HSE06-D3(BJ) single point of a molecule in the DFT code, with a search for lower electronic states, 2 runs (2 to 4 atoms): 15 to 16 s each on 8 vCPUs (AMD EPYC).", "ωB97M-V single point of a molecule in the DFT code, with a search for lower electronic states, 2 runs (2 to 4 atoms): 37 to 38 s each on 8 vCPUs (AMD EPYC).", "ωB97M-V single point, with a search for lower electronic states, 2 runs (64 atoms): 53 to 54 s each on one H100.", "rev-vdW-DF2 single points on 4 structures in the DFT code, with a search for lower electronic states (66 atoms): 494 s on 16 vCPUs (AMD EPYC 9755).", "RPBE single points on 4 structures in the DFT code, with a search for lower electronic states (66 atoms): 388 s on 16 vCPUs (AMD EPYC 9755).", "HSE06-D3(BJ) single points on 4 structures in the DFT code, with a search for lower electronic states (66 atoms): 71 s on one H100.", "ωB97M-V single points on 4 structures in the DFT code, with a search for lower electronic states (66 atoms): 219 s on one H100.", "r²SCAN+rVV10 force constants by finite differences in the DFT code, 5 runs (62 to 66 atoms): 567 to 2,468 s each on 16 vCPUs (AMD EPYC, AMD EPYC 9755, Intel Xeon).", "r²SCAN+rVV10 force constants by finite differences in the DFT code, 2 runs (2 to 4 atoms): 19 to 43 s each on 8 vCPUs (AMD EPYC)."]}